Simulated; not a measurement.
{"formula": "Sc2VO4(AsO4)", "space_group": "I-4m2", "property": "second-order optical susceptibility", "method": {"name": "r²SCAN perturbation theory to third order, for the electrons at low frequency with the ions held", "program": "The DFT code, with our own scripts for the figures over directions", "known_error": "In our tests on 17 crystals with gaps over 1.5 eV in r²SCAN, a main entry was typically 15% from the one measured with infrared light and at worst 3 times it, in NaNO₂, and small entries were far rougher."}, "notes": ["The response has local fields but no excitons, and keeps r²SCAN's own gap, which is about 3.6 eV on its k-mesh, though a mesh can miss the band edges.", "d is half of χ⁽²⁾, in Voigt's notation with x, y and z along a, b and c. Symmetry, and Kleinman's at low frequency, gives the entries that aren't listed, and all change sign in the inverted crystal.", "A powder's d is Kurtz and Perry's root mean square over orientations, which ignores phase matching. The largest d is a size, without its sign.", "Miller's ratio is the powder's d over the cube of the mean linear susceptibility.", "The remaining notes are on the crystal's structure and ground state.", "In our tests on thirteen oxides of pentavalent V, the gap in r²SCAN was from 13% narrower than the measured one to 30% wider, and more often wider."], "values": {"powder_d_pm_per_V": 1.07, "largest_d_with_pump_and_harmonic_polarised_alike_pm_per_V": 1.46, "light_polarised_for_that_d": "at θ = 55° from z and φ = 0° from x", "d_pm_per_V": {"d31": 1.26}, "refractive_indices_for_light_polarised": {"across c": 1.997, "along c": 2.179}, "miller_ratio_pm_per_V": 0.031}, "structure": {"cell": {"a": 6.753, "c": 6.119}, "sites": [["Sc", "2a", 0, 0, 0], ["Sc", "2c", 0, 0.5, 0.25], ["V", "2b", 0, 0, 0.5], ["As", "2d", 0, 0.5, 0.75], ["O", "8i", 0.1915, 0, 0.6806], ["O", "8i", 0.3123, 0, 0.0687]], "relaxed_in": "r²SCAN", "starting_structure": "a calculated one, made by putting other elements into a structure from the Materials Project or the Crystallography Open Database and relaxing it with the learned potential PET-OMat"}, "ground_state": {"method": "r²SCAN", "program": "dft", "energy_above_hull_meV_per_atom": 1, "magnetic_order": "none"}, "run_times": {"this_property": ["r²SCAN DFPT Raman tensors and χ⁽²⁾ with their ground state (12 atoms, 3×3×3 k-mesh, 4×4×4 k-mesh for the density and further k-points of its own for the field's response): 26 s on 16 vCPUs (AMD EPYC)."]}}